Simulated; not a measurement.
{"formula": "Ca3Au4Si2", "space_group": "C2/m", "property": "electric field gradients and quadrupole couplings", "method": {"name": "r²SCAN", "program": "dft", "known_error": "These runs use's own PAW data, which differ from the ground state's."}, "notes": ["The gradients are for atoms at rest. Vzz is the tensor's principal value of largest size. A coupling is the size of eQVzz/h, for the isotope's tabulated quadrupole moment Q (Stone, IAEA, INDC(NDS)-0833, 2021). A site's number counts its element's sites in the structure's order.", "Spin–orbit coupling is left out, which can move the gradients at and beside Au. In our tests it moved some heavy elements' by next to nothing, and Bi's in Bi₂Se₃ by over half."], "caution": "Some of these results are doubtful; see the notes after them.", "structure": {"cell": {"a": 11.042, "b": 4.365, "c": 8.614, "beta": 105.92}, "sites": [["Ca", "2a", 0, 0, 0], ["Ca", "4i", 0.3329, 0, 0.3341], ["Au", "4i", 0.0585, 0, 0.3763], ["Au", "4i", 0.2904, 0, 0.9276], ["Si", "4i", 0.3992, 0, 0.7174]], "relaxed_in": "r²SCAN", "starting_structure": "a calculated one from the Alexandria database"}, "values": {"sites": {"Ca1": {"Vzz_1e21_V_per_m2": 1.08, "asymmetry": 0.83, "isotope": "43Ca", "quadrupole_coupling_size_MHz": 1.07, "highest_NQR_line_MHz": 0.212}, "Ca2": {"Vzz_1e21_V_per_m2": -1.09, "asymmetry": 0.83, "isotope": "43Ca", "quadrupole_coupling_size_MHz": 1.08, "highest_NQR_line_MHz": 0.214}, "Au1": {"Vzz_1e21_V_per_m2": 34.6, "asymmetry": 0.99, "isotope": "197Au", "quadrupole_coupling_size_MHz": 457, "highest_NQR_line_MHz": 263}, "Au2": {"Vzz_1e21_V_per_m2": 32.6, "asymmetry": 0.81, "Vzz_axis": "at 90° to its shortest bond (to Si)", "isotope": "197Au", "quadrupole_coupling_size_MHz": 431, "highest_NQR_line_MHz": 238}, "Si": {"Vzz_1e21_V_per_m2": 1.87, "asymmetry": 0.12}}}, "ground_state": {"method": "r²SCAN", "program": "dft", "energy_above_hull_meV_per_atom": 37, "magnetic_order": "none"}, "notes_on_the_results": {"notes": ["By Löwdin's projections in the DFT code, Au1's d orbitals hold 9.60 electrons, and dxy + dx²−y² − (dxz + dyz)/2 − dz² is −0.09, with z along the axis of Vzz; Au2's d orbitals hold 9.67 electrons, and dxy + dx²−y² − (dxz + dyz)/2 − dz² is −0.06, with z along the axis of Vzz. These counts move charge from anions to cations, so they compare only between sites with like neighbours, and to about 0.03 electron. A positive imbalance makes Vzz more positive, but uneven p orbitals, which aren't counted, often outweigh it.", "The gradient at Au1 and Au2 is less sure than the known error says. Those of linear gold(I) were 11 to 38% too small, and those of square-planar gold(III) up to 1.9 mm/s off, most of all where the measured one is near zero.", "At Ca1, Ca2 and Si, a coarser mesh of k-points may change the gradient by up to a quarter, or by 0.04 × 10²¹ V/m² where it is small.", "Where the asymmetry is near 1, Vzz's sign and axis say little."]}, "run_times": {"this_property": ["r²SCAN single point with electric field gradients (9 atoms, 2,304 k-points): 52 s on 16 vCPUs (Intel Xeon).", "r²SCAN single point with electric field gradients on a coarser k-mesh as a check (9 atoms, 960 k-points): 63 s on 4 vCPUs (Intel Xeon).", "r²SCAN single point (9 atoms, 480 k-points): 16 s on 16 vCPUs (AMD EPYC).", "Together these used 22 vCPU-minutes."]}}